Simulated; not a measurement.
{"formula": "MgZnTeSe", "space_group": "R3m", "property": "point defect", "of": {"defect": "Te vacancy"}, "method": {"name": "DD-RSH-CAM supercell at one k-point, with the atoms held where r²SCAN+rVV10 left them after a search in PBEsol, and corrected for its size", "program": "VASP 6.6.1, with our DFT code for the band gap and the permittivities, and pydefect 0.10.1 for the correction", "known_error": "Seven anion vacancies' levels were 0.2 eV from measured ones on average."}, "notes": ["Charges from +2 to −4 were calculated, in a supercell of 48 atoms whose images lie 11.3 Å apart. There, at one mean-value k-point, away from Γ, VASP relaxed 21 defect structures with PBEsol, and then, with r²SCAN+rVV10, the best at each charge that the defect held. A relaxation stops, often at its first step in the second functional, once it is predicted to gain under 4 meV more in the first or 8 meV in the second, and that gain is counted. One that runs out of steps may have up to 50 meV left. The size correction (after Kumagai and Oba) uses a static permittivity of 8.4.", "VASP then ran DD-RSH-CAM on seven of the defect's structures and on the perfect cell, with the atoms held. Those are the states that were stable in r²SCAN or might become so, and the hybrid hasn't tested any other charge. The valence-band top is the perfect cell's highest level, moved by r²SCAN's step from its k-point to the true top, and the gap of 3.1 eV is DD-RSH-CAM's by our DFT code. These values leave out spin–orbit coupling, which narrows the ground state's gap by 0.25 eV. DD-RSH-CAM's share of exact exchange falls from 100% at short range to 17% at long range, which is the inverse of the crystal's electronic permittivity, and is half way between at 0.4 Å.", "Only the nearest neighbours are listed, so longer bonds may be left out.", "The remaining notes are on the crystal's structure and ground state.", "The gap in r²SCAN+rVV10 is typically 20 to 30% too narrow, by our tests.", "With spin–orbit coupling a gap in r²SCAN+rVV10 is usually too narrow, so it needn't be nearer the real one than the gap without."], "caution": "Some of these results are doubtful; see the notes after them.", "structure": {"cell": {"a": 4.263, "c": 20.817}, "sites": [["Mg", "3a", 0, 0, 0], ["Zn", "3a", 0, 0, 0.4881], ["Te", "3a", 0, 0, 0.8654], ["Se", "3a", 0, 0, 0.37]], "relaxed_in": "r²SCAN+rVV10", "starting_structure": "a calculated one, made by putting other elements into a structure from the Materials Project or the Crystallography Open Database and relaxing it with the learned potential PET-OMat"}, "values": {"host_band_gap_eV": 3.12, "stable_charges": [2, 0, -1, -2], "transition_levels": [{"charges": "+2/0", "above_valence_band_eV": 1.47, "below_conduction_band_eV": 1.65}, {"charges": "0/-1", "above_valence_band_eV": 2.4, "below_conduction_band_eV": 0.72}, {"charges": "-1/-2", "above_valence_band_eV": 2.44, "below_conduction_band_eV": 0.68}]}, "ground_state": {"method": "r²SCAN+rVV10", "program": "our DFT code", "energy_above_hull_meV_per_atom": 38, "magnetic_order": "none"}, "notes_on_the_results": {"notes": ["As the Fermi level rises through the gap, the defect's charge goes from +2 to 0, then −1, then −2. (+2/0) lies 1.47 eV above the valence-band top and 1.65 eV below the conduction-band bottom. It takes more than one electron at once (negative U), and there the charge +1 lies 0.44 eV higher. (0/−1) lies 2.40 eV above the valence-band top and 0.72 eV below the conduction-band bottom. (−1/−2) lies 2.44 eV above the valence-band top and 0.68 eV below the conduction-band bottom.", "Counting from the valence-band top, the study from r²SCAN+rVV10's energies, in HSE06's gap of 2.5 eV, has (+2/0) at 1.08 eV; (0/−1) at 1.93 eV; (−1/−2) at 1.95 eV. That puts (+2/0) 1.45 eV, (0/−1) 0.60 eV and (−1/−2) 0.59 eV below HSE06's conduction-band bottom.", "At a charge of +2, its 3 nearest Zn (at first 2.63 Å away) move about 0.6 Å outwards, and its nearest Mg (at first 2.80 Å away) moves about 0.7 Å outwards. At a charge of 0, one Zn atom nearby moves 1.0 Å towards the site, and then has 1 Zn at 2.50 Å, 1 Se at 2.59 Å and 1 Te at 2.77 Å, while 2 other Zn atoms move 0.5 to 0.8 Å. At a charge of −1, with one unpaired electron and 61% of the atoms' spin on three Zn, one Zn atom nearby moves 1.3 Å towards the site, and then has 2 Zn at 2.61 Å, 1 Se at 2.65 Å and 2 Te at 3.14 to 3.16 Å. At a charge of −2, one Zn atom nearby moves 1.3 Å towards the site, and then has 1 Mg at 2.78 Å, 2 Te at 2.79 to 2.98 Å, 1 Zn at 3.01 Å and 1 Se at 3.26 Å, while one other Zn atom moves 1.2 Å towards the site.", "The charge −1 is stable by only 0.02 eV, which is within this method's error, so it may not be stable at all."]}, "run_times": {"this_property": ["Our DFT code, r²SCAN DFPT permittivity and Born charges with their ground state (4 atoms, 196 k-points, further k-points of its own for the field's response): 57 s on 4 vCPUs (Intel Xeon Platinum 8488C).", "Our DFT code, RPA@r²SCAN dielectric matrix at one q-point with its ground state (4 atoms, 4 k-points, 980 empty bands, 150 eV screening cutoff): 8 s on 16 vCPUs (AMD EPYC).", "Our DFT code, DD-RSH-CAM single point (4 atoms, 108 k-points): 17 s on 16 vCPUs (Intel Xeon 6975P-C).", "Our DFT code, r²SCAN single point, 2 runs (4 atoms): 8 s (108 k-points) and 24 s (392 k-points) on 4 vCPUs.", "Our DFT code, r²SCAN single point with band energies, 2 runs (4 atoms, 108 k-points): 4 s (bands at 3 k-points) and 12 s (bands at 68 k-points) on 4 vCPUs (Intel Xeon).", "Our DFT code, HSE06 single point (4 atoms, 108 k-points): 14 s on 16 vCPUs (AMD EPYC).", "Our DFT code, r²SCAN single point with band energies (4 atoms, 196 k-points, bands at 4 k-points): 7 s on 4 vCPUs (AMD EPYC).", "Our DFT code, r²SCAN DFPT Γ-point phonons, permittivity and Born charges with their ground state (4 atoms, 196 k-points, further k-points of its own for the field's response): 57 s on 4 vCPUs (AMD EPYC).", "pydefect, finite-size charge corrections, 30 runs: 2 to 3 s each on 4 vCPUs, summing to 65 s.", "Its runs, timed or not, include those on the perfect crystal, and the semilocal search for the defect's structures."]}}